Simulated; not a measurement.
{"formula": "ScCu6Al6", "space_group": "Immm", "property": "Bader charges", "method": {"name": "r²SCAN, with Bader's analysis of the density", "program": "our DFT code", "known_error": "In our tests on over 100 crystals, our DFT code's and VASP's mean charges of an element differed by 0.01 e in the median, and by about 0.3 e at most, in perchlorates, where our DFT code's match a calculation with all the electrons."}, "notes": ["Sites are numbered by element in the order of the structure's list, and are given only where an element's atoms differ by 0.05 e or more.", "A Bader charge is not an oxidation state: in a salt it's usually smaller, and in an alloy it also counts how the atoms share the space.", "Our own script averages the atoms' charges, and gives any maximum of the density on a bond between two like atoms of a non-metal or metalloid to those atoms.", "Electrons between the atoms, as in an electride, count as an atom's unless the density has a maximum there."], "structure": {"cell": {"a": 4.97, "b": 8.445, "c": 8.576}, "sites": [["Sc", "2a", 0, 0, 0], ["Cu", "4h", 0, 0.2684, 0.5], ["Cu", "8k", 0.25, 0.25, 0.25], ["Al", "4g", 0, 0.3433, 0], ["Al", "4i", 0, 0, 0.3457], ["Al", "4j", 0.5, 0, 0.1926]], "relaxed_in": "r²SCAN", "starting_structure": "a calculated one from the Alexandria database"}, "values": {"mean_charges_e": {"Sc": 1.48, "Cu": -1.19, "Al": 0.94}, "charges_of_unlike_sites_e": {"Cu1": -1.01, "Cu2": -1.27, "Al1": 0.79, "Al2": 0.94, "Al3": 1.09}, "mean_basin_volumes_Å3": {"Sc": 11.7, "Cu": 16.8, "Al": 11.2}}, "ground_state": {"method": "r²SCAN", "program": "our DFT code", "energy_above_hull_meV_per_atom": 0, "magnetic_order": "none"}, "run_times": {"this_property": ["Our DFT code, r²SCAN single point with Bader charges (13 atoms, 500 k-points): 14 s on 16 vCPUs (AMD EPYC)."]}}